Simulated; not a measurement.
{"formula": "ZnFe2O4", "space_group": "P3m1", "property": "refractive index and optical absorption", "method": {"name": "r²SCAN+U by independent particles, moved to HSE06's gap, without excitons, local fields, phonons or spin–orbit coupling", "program": "dft", "known_error": "We have no test on magnets, and in our tests on 54 other crystals with direct gaps over 1.2 eV, it missed the refractive index measured below the gap by 3% on average."}, "notes": ["In a magnet one shift for all transitions is crude, and those within an ion's own shell, which colour many such crystals, are missing.", "The onsets share the error of HSE06's gap. In our tests on 44 magnetic insulators of 3d metals, HSE06 missed the measured gap, mostly an edge of absorption, by 0.7 eV on average, and was usually too wide.", "The remaining notes are on the crystal's structure and ground state.", "In our tests on oxides, the gap in r²SCAN with a U missed measured ones by 0.5 eV on average, and was about as often too wide as too narrow.", "r²SCAN+U can choose the wrong magnetic order, or give one to a crystal that really has none."], "structure": {"cell": {"a": 5.971, "c": 14.626}, "sites": [["Zn", "1a", 0, 0, 0], ["Zn", "1a", 0, 0, 0.2496], ["Zn", "1a", 0, 0, 0.623], ["Zn", "1b", "1/3", "2/3", 0.3355], ["Zn", "1b", "1/3", "2/3", 0.58], ["Zn", "1c", "2/3", "1/3", 0.917], ["Fe", "1b", "1/3", "2/3", 0.9597], ["Fe", "1c", "2/3", "1/3", 0.2935], ["Fe", "1c", "2/3", "1/3", 0.6682], ["Fe", "3d", 0.1671, 0.8329, 0.7913], ["Fe", "3d", 0.5002, 0.4998, 0.1258], ["Fe", "3d", 0.8352, 0.1648, 0.4594], ["O", "1a", 0, 0, 0.3841], ["O", "1a", 0, 0, 0.8636], ["O", "1b", "1/3", "2/3", 0.1995], ["O", "1b", "1/3", "2/3", 0.7173], ["O", "1c", "2/3", "1/3", 0.0514], ["O", "1c", "2/3", "1/3", 0.5385], ["O", "3d", 0.156, 0.844, 0.5354], ["O", "3d", 0.1796, 0.8204, 0.045], ["O", "3d", 0.4858, 0.5142, 0.8719], ["O", "3d", 0.5142, 0.4858, 0.3792], ["O", "3d", 0.8195, 0.1805, 0.2053], ["O", "3d", 0.8388, 0.1612, 0.7143]], "relaxed_in": "r²SCAN+U (U = 2.5 eV on Fe)", "starting_structure": "a calculated one from the Materials Project"}, "values": {"refractive_index_at_long_wavelengths": 2.16, "electronic_permittivity": 4.65, "refractive_index_at_589_nm": 2.26, "refractive_index_at_589_nm_by_polarisation": {"across c": 2.26, "along c": 2.25}, "birefringence_at_long_wavelengths": 0.005, "birefringence_at_589_nm": 0.004, "abbe_number": null, "onset_of_direct_absorption_at_1_per_μm_eV": 3.15, "onset_above_band_gap_eV": 0.47, "onset_of_direct_absorption_at_10_per_μm_eV": 3.65, "direct_absorption_at_589_nm_per_μm": 0, "efficiency_of_an_ideal_solar_cell_0.5_μm_thick_by_direct_absorption_percent": 3.2}, "measured": ["Measured on ZnFe2O4 (franklinite, Fd-3m): refractive index 2.36 (at 671 nm, approximate, Li light, natural mineral).", "Measured on ZnFe2O4 (franklinite, Fd-3m): refractive index 2.36 (at 589 nm)."], "ground_state": {"method": "r²SCAN+U", "program": "dft", "energy_above_hull_meV_per_atom": 5, "magnetic_order": "ferrimagnetic"}, "notes_on_the_results": {"notes": ["Every transition is moved up by 0.97 eV, which makes the least direct gap 2.74 eV, as in HSE06. The band gap in HSE06 is 2.67 eV, and without a phonon or the flip of a spin nothing is absorbed between the two.", "The transition across r²SCAN+U's least direct gap, at A, is forbidden or nearly so: its Kane energy 2|p|²/m is under 0.01 eV. The first transition at that point whose mean Kane energy is 1 eV or more lies 0.95 eV higher.", "Direct absorption that is under 1 per μm, but can still matter in a thick piece, begins at the least direct gap of 2.74 eV.", "Some polarisation reaches 1 per μm at 3.09 eV, and at 3.19 eV all of them do, a spread of 0.10 eV. By axis, it is first reached at 3.19 eV across c and 3.09 eV along c.", "Up to 10 eV, the mean ε₂, smoothed by 0.1 eV, has a peak of 6.1 at 5.9 eV.", "The mean index rises by 0.0878 from 656 to 486 nm, for an Abbe number of 14.3, which doesn't count, since the crystal absorbs at or near those wavelengths.", "Sunlight (AM1.5G) offers 4.3 mA/cm² above the band gap of 2.67 eV, of which a film 500 nm thick on a mirror, with no reflection at its front, absorbs 1.5 by direct transitions. With only the radiative loss of a perfect absorber with that gap, a film's efficiency would be 3.2%."]}, "run_times": {"this_property": ["HSE06 single point with band energies (42 atoms, 36 k-points, bands at 4 k-points, spin-polarised): 2.7 min on 32 vCPUs (Intel Xeon).", "r²SCAN+U single point with independent-particle optics (42 atoms, 196 k-points, 376 bands, k·p interpolation between the k-points, spin-polarised): 9.1 min on 16 vCPUs (Intel Xeon).", "r²SCAN+U single point with independent-particle optics (42 atoms, 196 k-points, 1 k-point for the optics, 116 empty bands, spin-polarised): 4.4 min on 16 vCPUs (Intel Xeon).", "Together these used 5.0 vCPU-hours."]}}